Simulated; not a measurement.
{"formula": "Ba2Pt4CuSn3", "space_group": "P-4m2", "property": "plasma frequency and Fermi velocity", "method": {"name": "r²SCAN", "program": "The DFT code and BoltzTraP2 26.3.1", "known_error": "In our tests on 28 metals, its plasma frequencies missed the measured ones by 13% in the median and were mostly too high, most of all in the magnets Fe and FeSn, at 1.7 and 2.6 times the measured."}, "notes": ["BoltzTraP2 interpolated the bands from 228 irreducible k-points. The sums over the Fermi surface are at 300 K, without spin–orbit coupling. The plasma frequency is Drude's, unscreened. All electrons are taken to have one mean free path λ, which isn't calculated. Correlations that make electrons heavier are left out."], "structure": {"cell": {"a": 4.66, "c": 10.733}, "sites": [["Ba", "2g", 0, 0.5, 0.256], ["Pt", "1a", 0, 0, 0], ["Pt", "1b", 0.5, 0.5, 0], ["Pt", "2g", 0, 0.5, 0.6227], ["Cu", "1c", 0.5, 0.5, 0.5], ["Sn", "1d", 0, 0, 0.5], ["Sn", "2g", 0, 0.5, 0.8756]], "relaxed_in": "r²SCAN", "starting_structure": "a calculated one from the Alexandria database"}, "values": {"plasma_frequency_eV": 4.32, "rms_fermi_velocity_1e5_m_per_s": 5.81, "resistivity_times_mean_free_path_1e-16_ohm_m2": 15.6, "lowest_plasma_frequency_eV": 3.04, "highest_plasma_frequency_eV": 4.83, "resistivity_times_mean_free_path_along_best_axis_1e-16_ohm_m2": 12.4, "resistivity_times_mean_free_path_along_worst_axis_1e-16_ohm_m2": 32.3}, "ground_state": {"method": "r²SCAN", "program": "dft", "energy_above_hull_meV_per_atom": 63, "magnetic_order": "none"}, "notes_on_the_results": {"notes": ["The plasma frequency is 4.83 eV in the ab plane and 3.04 along c, with a root mean square of 4.32. On their own k-mesh, these sums have 0.49 states per eV and atom at the Fermi level.", "The resistivity times λ is 12.4 × 10⁻¹⁶ Ω m² in the ab plane and 32.3 along c, with a harmonic mean of 15.6."]}, "run_times": {"this_property": ["r²SCAN single point with band energies (10 atoms, 196 k-points, bands at 40 k-points): 38 s on 4 vCPUs (AMD EPYC).", "r²SCAN single point with band energies, 4 runs (10 atoms, 196 k-points): from 17 s (bands at 98 k-points) to 45 s (bands at 320 k-points) on 16 vCPUs (AMD EPYC), summing to 2.3 min.", "BoltzTraP2, band interpolation and Boltzmann transport, 3 runs (10 atoms): from 4 s (7 bands, 40 irreducible k-points) to 4 s (8 bands, 228 irreducible k-points) on 4 vCPUs (Intel Xeon), summing to 12 s.", "Together these used 40 vCPU-minutes."]}}